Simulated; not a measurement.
{"formula": "Ca2Mg12Au7", "space_group": "P-6", "property": "relaxed structure and formation energy", "method": {"name": "r²SCAN", "program": "our DFT code", "known_error": "On alloys and other crystals with few anions or none in our tests, it missed measured formation enthalpies by 0.05 eV per atom and volumes by 1.5% on average. Its competing phases and elements may have used any of our builds. Put on one zero, their energies agreed within 0.13 meV per atom in nine of ten, but about one magnetic run in fifty ended in another state."}, "notes": ["A learned potential took the relaxation's first steps, and DFT finished it. No distortion of lower symmetry was looked for, except any that an order of spins or orbitals brings, so the crystal may be unstable against one.", "The values with spin–orbit coupling rest on a further run, with no atom moved. All the others leave it out. In our tests on six compounds, our DFT code and VASP differed by 0.01 eV per atom on average in the coupling's effect on the formation energy.", "The hull is built from a list of measured and predicted phases of these elements, in the same method. Most of those were relaxed by a learned potential and then loosely by DFT, which in a few left the potential's cell as it was.", "In our tests the cohesive energies of 22 transition metals missed by 0.4 eV per atom on average, and a compound carries its elements' errors in proportion.", "The states at the Fermi level are averaged over about 0.1 eV.", "A label such as Ca1 counts that element's sites, in the structure's order.", "The formation energy is relative to fcc Ca, hcp Mg and fcc Au.", "Our list of phases has no other structure of this formula, so none was compared."], "values": {"formation_energy_eV_per_atom": -0.563, "energy_above_hull_meV_per_atom": 0, "cohesive_energy_eV_per_atom": 2.88, "band_gap_eV": 0.0, "states_at_fermi_level_per_eV_per_atom": 0.4, "unenhanced_sommerfeld_coefficient_mJ_per_K2_per_mol_of_atoms": 0.95, "density_g_per_cm3": 6.61, "volume_Å3_per_atom": 20.96, "magnetic_order": "none", "formation_energy_with_spin_orbit_eV_per_atom": -0.58, "band_gap_with_spin_orbit_eV": 0.0, "states_at_fermi_level_with_spin_orbit_per_eV_per_atom": 0.4, "dimensions_of_bonding": 3, "is_polar": false, "nearest_neighbours_Å": {"Mg–Au": 2.67, "Ca–Au": 3.29}, "neighbours": {"Ca1 and Ca2": "6 Au at 3.29 to 3.31 Å and 9 Mg at 3.54 to 3.77 Å", "Mg1": "4 Au (1 at 2.69, 2 at 2.77 and 1 at 2.78 Å), 5 Mg (2 at 3.06, 1 at 3.08 and 2 at 3.32 Å) and 2 Ca at 3.54 Å", "Mg2": "4 Au (1 at 2.67, 2 at 2.72 and 1 at 2.76 Å), 7 Mg at 3.04 to 3.22 Å and 1 Ca at 3.73 Å", "Mg3": "4 Au (1 at 2.73, 2 at 2.74 and 1 at 2.78 Å), 5 Mg (2 at 3.04, 2 at 3.06 and 1 at 3.24 Å) and 3 Ca (2 at 3.59 and 1 at 3.77 Å)", "Mg4": "5 Au (1 at 2.90, 2 at 2.97 and 2 at 2.98 Å) and 7 Mg at 3.21 to 3.32 Å", "Au1": "9 Mg (3 at 2.67 and 6 at 2.98 Å) [tricapped trigonal prism]", "Au2": "7 Mg at 2.69 to 2.97 Å and 2 Ca at 3.31 Å", "Au3": "7 Mg at 2.72 to 2.90 Å and 2 Ca at 3.29 Å"}, "lowest_mixture_of_other_formulas": [{"formula": "Mg2Au", "space_group": "Pnma", "share_of_atoms": 0.714, "formation_energy_eV_per_atom": -0.512}, {"formula": "CaMgAu", "space_group": "Pnma", "share_of_atoms": 0.286, "formation_energy_eV_per_atom": -0.685, "structure_is_from": "OQMD"}], "energy_above_that_mixture_meV_per_atom": -1}, "structure": {"cell": {"a": 11.056, "c": 4.157}, "sites": [["Ca", "1a", 0, 0, 0], ["Ca", "1d", "1/3", "2/3", 0.5], ["Mg", "3j", 0.1004, 0.3867, 0], ["Mg", "3j", 0.3887, 0.2151, 0], ["Mg", "3k", 0.053, 0.7659, 0.5], ["Mg", "3k", 0.5385, 0.1113, 0.5], ["Au", "1e", "2/3", "1/3", 0], ["Au", "3j", 0.0806, 0.6197, 0], ["Au", "3k", 0.2488, 0.0431, 0.5]], "relaxed_in": "r²SCAN", "before_relaxation": {"source": "a calculated one from the Alexandria database", "space_group": "P-6", "cell": {"a": 11.048, "c": 4.272}, "sites": [["Ca", "1a", 0, 0, 0], ["Ca", "1d", "1/3", "2/3", 0.5], ["Mg", "3j", 0.1013, 0.3853, 0], ["Mg", "3j", 0.3873, 0.2131, 0], ["Mg", "3k", 0.0526, 0.7633, 0.5], ["Mg", "3k", 0.5406, 0.115, 0.5], ["Au", "1e", "2/3", "1/3", 0], ["Au", "3j", 0.0789, 0.6182, 0], ["Au", "3k", 0.2491, 0.0426, 0.5]]}}, "notes_on_the_results": {"notes": ["The relaxed crystal is itself among the listed phases, one from Alexandria.", "No lower state came from starting with parallel spins."]}, "run_times": {"relaxation_and_ground_state": ["The learned potential PET-MAD, first guess at the structure, which DFT may not use (21 atoms): 12 s on 4 vCPUs (Intel Xeon).", "Our DFT code, r²SCAN single point (21 atoms, 24 k-points, spin-polarised): 66 s on 4 vCPUs (Intel Xeon).", "Our DFT code, r²SCAN single point, 4 runs (21 atoms): from 16 s (300 k-points) to 30 s (144 k-points, spin-polarised, light settings) on 16 vCPUs (Intel Xeon), summing to 92 s.", "Our DFT code, r²SCAN relaxation (21 atoms, 144 k-points, 5 steps): 32 s on 16 vCPUs (Intel Xeon).", "Our DFT code, r²SCAN single point with band energies (21 atoms, 160 k-points, bands at 72 k-points): 70 s on 16 vCPUs (Intel Xeon).", "Our DFT code, r²SCAN single point with density of states (21 atoms, 63 k-points, 504-point k-mesh for the density of states): 16 s on 16 vCPUs (AMD EPYC).", "Our DFT code, r²SCAN+SOC single point with density of states (21 atoms, 63 k-points, 504-point k-mesh for the density of states): 2.7 min on 16 vCPUs (Intel Xeon).", "Together these used 1.7 vCPU-hours."]}}